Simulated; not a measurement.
{"title": "Diffusion of Cu through RhSi, by Rh vacancies", "series": ["Cu in silicides, on a metal's site", "Guests in RhSi, on the Rh site"], "method": "Plane-wave PAW DFT in our DFT code, in a neutral periodic cell of the ideal crystal, of fixed size, at 0 K, with no zero-point energy or spin–orbit coupling. The learned potential PET-OMat-S 1.0 proposed starting structures, and gives none of the values. r²SCAN relaxed them with quicker settings: a 2×2×2 k-mesh, a smearing of 0.2 eV, coarser grids, larger cores for a host's late metals, and plane waves that fade out around 390 eV. r²SCAN's energies are single points at those structures, on a 6×6×5 mesh (interpolated from a coarser one) with that cutoff at 450 eV and a search for lower electronic and magnetic states, and are extrapolated from a smearing of 0.1 eV to none. PBEsol, RPBE and optB86b-vdW gave single points on the coarse mesh, with spin only where r²SCAN has moments and with those structures stretched to each one's own lattice, and take r²SCAN's correction for the mesh.", "search": "The potential found 16 forms and tried 95 paths between them. r²SCAN then made 15 relaxations, screened the saddles that could matter by single points, and made 16 climbing-image elastic bands, from bent starts. No saddle's vibrations were calculated. The search allows one vacancy, within 5.2 Å of the guest, and at most one host atom on a wrong site, so it leaves out clusters of vacancies. This is diffusion through the perfect lattice, while in a real film grain boundaries are often much faster.", "definitions": "The migration barrier is the highest saddle of the lowest path found on which the guest can travel without end, over the defect's lowest form. The pair has to travel as a whole, so the vacancy must also get round the guest, or leave it and come back. A binding energy is positive where the two attract. The activation energies are the highest saddle over the lone guest on its site, with and without the cost of making the vacancy, and hold at low temperature while few guests are paired. But where a vacancy costs less than the binding energy, most guests on these sites are paired in equilibrium, so the one with equilibrium vacancies counts from the pair, and equals the migration barrier. Clusters aren't allowed for. A guest that prefers another sort of site has to pay that difference too. A removed host atom goes to a reservoir at either of two limits. Each is where the host meets that pure element (face-centred cubic Rh; diamond-cubic Si) or, if that comes first, where the other element's vacancies cost nothing. Each method has its own limits, which are named as in r²SCAN. These are outer bounds, which ignore antisites, the host's other compounds and any that the guest would form. A relaxation volume is by how much the defect would swell the crystal at a fixed shape (which the bulk modulus also assumes), and directions are on the conventional cell's three axes.", "known_errors": "Against measurements, the main method's activation energies with equilibrium vacancies, taken at a pure element's chemical potential or midway between the two and not at these records' narrower limits, were 51% off on average (2.25 eV, and at worst 101% too high, for Mo in MoSi₂) for 10 cases in TiC, ZrC, NbC, NiAl, MoSi₂, TiSi₂, CoSi₂ and TiN, and 9 were too high. That misses our mark for the values. The other functionals erred alike. The cell's size and the search's limits explain a part. The rest, which wasn't tested, is probably that real samples are off stoichiometry, and diffuse by clusters of defects or along boundaries. So diffusion in a real film may be many decades faster. The barrier wasn't checked apart from the other terms. In tests, a final mesh 1.6 times as dense moved 9 barriers by 0.01 eV on average (0.4% of their size, and 0.03 eV at most), and 21 vacancies' formation energies by 0.03 eV on average (1.4% of their size, and 0.13 eV at most). Cells of twice the size moved 14 barriers by 0.09 eV on average (3.0% of their size, and 0.39 eV at most), and 12 vacancies' formation energies by 0.07 eV on average (2.3% of their size, and 0.29 eV at most). VASP in our DFT code's place moved 7 barriers by 0.01 eV on average (0.3% of their size, and 0.02 eV at most), and 4 vacancies' formation energies by 0.01 eV on average (0.3% of their size, and 0.02 eV at most). The search can miss a lower path or form. Of 53 routes that a test searched again, twice as hard and with other potentials, 4 ended with a saddle or a resting form over 0.1 eV lower, and 2 with one that much higher, by up to 23% of the barrier. Binding energies are less sure in proportion. The denser mesh moved 7 of them by 0.03 eV on average (9% of their size, and 0.06 eV at most), and the larger cells moved 10 by 0.04 eV (10%, and 0.14 eV at most).", "doubts": ["Some of these results are doubtful; see the notes after them."], "host": {"name": "RhSi", "structure": "MnP type", "space_group": "Pnma (62)", "r²SCAN lattice constants, Å": [5.545, 3.092, 6.376], "r²SCAN bulk modulus, GPa": 218, "supercell": "96 sites, at least 11.26 Å from their images", "formation energy, eV per atom": {"r²SCAN": -0.85, "PBEsol": -0.88, "RPBE": -0.79, "optB86b-vdW": -0.78}, "r²SCAN mean Bader charges, e": {"Rh": -0.81, "Si": 0.81}, "r²SCAN chemical potentials, in eV from the pure elements'": {"Rh-rich": {"Rh": 0.0, "Si": -1.69}, "Si-rich": {"Rh": -1.69, "Si": 0.0}}}, "values": {"migration barrier, eV": {"r²SCAN": 3.03, "PBEsol": 3.11, "RPBE": 2.74, "optB86b-vdW": 2.85}, "vacancy's formation energy, eV": {"against pure Rh": {"r²SCAN": 2.96, "PBEsol": 2.87, "RPBE": 2.72, "optB86b-vdW": 2.73}, "Rh-rich": {"r²SCAN": 2.96, "PBEsol": 2.87, "RPBE": 2.72, "optB86b-vdW": 2.73}, "Si-rich": {"r²SCAN": 1.27, "PBEsol": 1.1, "RPBE": 1.14, "optB86b-vdW": 1.16}}, "activation energy with equilibrium vacancies, eV": {"Rh-rich": {"r²SCAN": 5.6, "PBEsol": 5.5, "RPBE": 5.08, "optB86b-vdW": 5.19}, "Si-rich": {"r²SCAN": 3.9, "PBEsol": 3.73, "RPBE": 3.5, "optB86b-vdW": 3.63}}, "binding energy of the lowest pair, eV": {"r²SCAN": 0.4, "PBEsol": 0.48, "RPBE": 0.38, "optB86b-vdW": 0.39}, "activation energy at a fixed concentration of vacancies, eV": {"r²SCAN": 2.63, "PBEsol": 2.63, "RPBE": 2.36, "optB86b-vdW": 2.46}, "r²SCAN binding energy of a pair 4.48 Å apart, partly with the quicker settings, eV": 0.1, "the path's highest hop that moves the guest": {"in which": "the guest moves 2.85 Å", "its top over the lowest pair, eV": {"r²SCAN": 2.12, "PBEsol": 2.15, "RPBE": 1.91, "optB86b-vdW": 1.97}}, "directions": "That barrier is for travel along [0 1 0] or any equivalent. A vacancy that goes further than 5.2 Å from the guest wasn't tried, and might open more directions at that barrier.", "migration barrier within the (0 0 1) plane or any equivalent (an upper bound), eV": {"r²SCAN": 3.19, "PBEsol": 3.2, "RPBE": 2.88, "optB86b-vdW": 3.03}, "migration barrier in all three dimensions (an upper bound), eV": {"r²SCAN": 3.56, "PBEsol": 3.6, "RPBE": 3.24, "optB86b-vdW": 3.33}, "agreement": "r²SCAN, PBEsol, RPBE and optB86b-vdW put the migration barrier from 2.74 to 3.11 eV, a spread of 12% of r²SCAN's value."}, "rates": {"about": "Each is log₁₀ of a rate in s⁻¹, as ν exp(−E/kT) with that functional's energy. ν is 3.5 THz, the frequency in a sine-shaped well of the limiting hop's r²SCAN height, length and mass. That leaves out the entropy and the number of equivalent hops, which can add two or more decades, and an error of 0.1 eV is 0.75 decades at 400 °C.", "one pair's passages over the highest saddle": {"100 °C": {"r²SCAN": -28.4, "PBEsol": -29.5, "RPBE": -24.4, "optB86b-vdW": -26.0}, "400 °C": {"r²SCAN": -10.1, "PBEsol": -10.8, "RPBE": -7.9, "optB86b-vdW": -8.8}, "800 °C": {"r²SCAN": -1.7, "PBEsol": -2.1, "RPBE": -0.3, "optB86b-vdW": -0.9}}}, "the lowest form, in r²SCAN": {"form": "The guest is on a site of Rh, 0.09 Å from its centre. Empty site: Rh (4.2 Å from the guest).", "guest's nearest atoms' distances, Å": {"Si": [2.4, 2.47, 2.48, 2.48, 2.5, 2.64], "Rh": [2.77, 2.8, 2.88, 2.89, 3.11]}, "guest's Bader charge, e": 0.03, "guest's Bader volume, Å³": 11.8, "guest's moment, μB": 0.0, "relaxation volume, Å³": -6.4, "atoms around the guest (x y z from it, Å)": "Si -1.79 0.01 -1.59; Si -1.01 1.51 1.67; Si -1.05 -1.56 1.62; Si 1.74 -1.57 -0.82; Si 1.74 1.60 -0.82; Si 0.93 0.20 2.46; Rh 2.68 0.02 0.70; Rh -2.71 0.00 0.70; Rh -0.03 -1.51 -2.46; Rh -0.03 1.54 -2.45; Rh -0.01 -3.11 0.09; Rh -0.01 3.13 0.11"}, "the highest saddle, in r²SCAN": {"on a hop in which": "an atom of Rh moves 3.09 Å", "that atom's nearest atoms' distances, Å": {"Si": [2.23, 2.29, 2.43, 2.43], "Cu": [2.54]}, "guest's nearest atoms' distances, Å": {"Si": [2.36, 2.36, 2.41, 2.5, 2.5, 2.56], "Rh": [2.54, 2.73, 2.75]}, "guest's Bader charge, e": -0.12, "guest's Bader volume, Å³": 11.8, "guest's moment, μB": 0.0, "relaxation volume, Å³": 1.6, "atoms around the guest (x y z from it, Å)": "Si -1.03 -1.62 1.38; Si -1.03 1.62 1.38; Si 1.05 0.00 2.16; Si 1.62 -1.51 -1.16; Si 1.62 1.51 -1.16; Rh 0.29 0.00 -2.53; Si -1.86 0.00 -1.75; Rh -2.69 0.00 0.46; Rh 2.72 0.00 0.42; Rh 0.03 3.15 -0.19; Rh 0.03 -3.16 -0.19"}, "path": {"about": "Energies here are r²SCAN's with the quicker settings, over form A, which is the lowest with the final ones. These hops can be repeated without end, and each round advances the guest by 1.55 Å along [0 1 0] on average.", "forms": {"A": {"energy, eV": 0.0, "form": "The guest is on a site of Rh, 0.09 Å from its centre. Empty site: Rh (4.2 Å from the guest)."}, "B": {"energy, eV": 0.48, "form": "The guest is on a site of Rh, 0.08 Å from its centre. Empty site: Rh (2.9 Å from the guest)."}}, "hops": [{"from": "B", "to": "B", "in which": "an atom of Rh moves 3.09 Å", "top, eV": 2.98}, {"from": "B", "to": "B", "in which": "the guest moves 2.85 Å", "top, eV": 2.05}]}, "notes_on_the_results": {"doubts": ["A host atom's hop limits the path, and atoms can take wrong sites well under its top. Cycles with two host atoms on wrong sites weren't tried, so the barrier is an upper bound."]}, "run_times": ["r²SCAN relaxation of the perfect supercell, in our DFT code (96 atoms): 36 s on 16 vCPUs (AMD EPYC).", "r²SCAN single points at the full cutoff, on the fine mesh with a search for lower electronic states, and on the coarse mesh, in our DFT code, 11 runs (95 to 96 atoms): 28 to 75 s each on one H100.", "single points in PBEsol, RPBE, optB86b-vdW, in our DFT code, 4 runs (95 to 96 atoms): 8 to 45 s each on one H100.", "relaxations of a reference crystal or molecule in each functional, in our DFT code, 8 runs (1 to 8 atoms): 6 to 69 s each on 8 vCPUs (AMD EPYC).", "a search for forms and paths with the learned potential PET-OMat-S 1.0, which only proposes structures (95 atoms): 949 s on 8 vCPUs (Intel Xeon).", "a stretch of the search for the lowest path, which is many r²SCAN relaxations and elastic bands, in our DFT code (95 atoms): 279 s on one H100.", "a search for single sites' forms with the learned potential PET-OMat-S 1.0, which only proposes structures, 2 runs (95 to 96 atoms): 61 to 259 s each on 4 vCPUs (AMD EPYC, Intel Xeon).", "r²SCAN relaxations of one site, in our DFT code, 2 runs (95 to 96 atoms): 47 to 76 s each on 8 vCPUs (AMD EPYC, AMD EPYC 9755)."]}